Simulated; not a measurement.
{"formula": "CaZn2As2", "space_group": "P-3m1", "property": "relaxed structure and formation energy", "method": {"name": "r²SCAN", "program": "dft", "known_error": "On compounds other than oxides and halides in our tests, it missed measured formation enthalpies by 0.06 eV per atom and volumes by 1.6% on average. Its competing phases and elements may have used any of our builds. Put on one zero, their energies agreed within 0.13 meV per atom in nine of ten, but about one magnetic run in fifty ended in another state."}, "notes": ["A learned potential took the relaxation's first steps, and DFT finished it. No distortion of lower symmetry was looked for, except any that an order of spins or orbitals brings, so the crystal may be unstable against one.", "The hull is built from a list of measured and predicted phases of these elements, in the same method. Most of those were relaxed by a learned potential and then loosely by DFT, which in a few left the potential's cell as it was.", "The formation energy is relative to fcc Ca, hcp Zn and black As (not its usual form)."], "structure": {"cell": {"a": 4.146, "c": 6.99}, "sites": [["Ca", "1a", 0, 0, 0], ["Zn", "2d", "1/3", "2/3", 0.3691], ["As", "2d", "1/3", "2/3", 0.7404]], "relaxed_in": "r²SCAN", "before_relaxation": {"source": "a measured one from the Crystallography Open Database", "space_group": "P-3m1", "cell": {"a": 4.162, "c": 7.01}, "sites": [["Ca", "1a", 0, 0, 0], ["Zn", "2d", "1/3", "2/3", 0.3697], ["As", "2d", "1/3", "2/3", 0.7417]]}}, "values": {"formation_energy_eV_per_atom": -0.806, "energy_above_hull_meV_per_atom": 0, "cohesive_energy_eV_per_atom": 2.96, "band_gap_eV": 0.87, "gap_is_direct": true, "least_direct_gap_eV": 0.87, "density_g_per_cm3": 5.12, "volume_Å3_per_atom": 20.81, "magnetic_order": "none", "dimensions_of_bonding": 3, "is_polar": false, "nearest_neighbours_Å": {"Zn–As": 2.51, "Ca–As": 3.0}, "neighbours": {"Ca": "6 As at 3.00 Å [CaAs₆ octahedron]", "Zn": "4 As (3 at 2.51 and 1 at 2.60 Å) and 3 Zn at 3.01 Å [ZnAs₄ tetrahedron]", "As": "4 Zn (3 at 2.51 and 1 at 2.60 Å) and 3 Ca at 3.00 Å"}, "shortest_distances_of_other_pairs_Å": {"Ca–Zn": 3.52}, "lowest_mixture_of_other_formulas": [{"formula": "Ca2Zn2As3", "space_group": "C2/m", "share_of_atoms": 0.688, "formation_energy_eV_per_atom": -0.935, "structure_is_by_analogy": true}, {"formula": "Zn3As2", "space_group": "I4_1/acd", "share_of_atoms": 0.263, "formation_energy_eV_per_atom": -0.221, "structure_is_from": "the Materials Project"}, {"formula": "Ca4Zn51", "space_group": "R-3", "share_of_atoms": 0.049, "formation_energy_eV_per_atom": -0.196, "structure_is_from": "the Materials Project"}], "energy_above_that_mixture_meV_per_atom": -95}, "measured": ["Measured at an unlisted temperature: a = 4.162 Å and c = 7.010 Å (Zeitschrift für Naturforschung B 32, 753, 1977; COD 7221219). The relaxed volume is 1.1% smaller. In the measured cell, the relaxed fractional coordinates put every atom within 0.01 Å of its measured place.", "Measured: density 5.06 g/cm³ (CaAl2Si2 type, X-ray density, X-ray diffraction).", "Measured: volume 21.03 Å³/atom (diffraction)."], "notes_on_the_results": {"notes": ["Through its 6 As, Ca shares edges with 6 Ca and 6 Zn, and corners with 12 Zn. Through its 4 As, Zn shares edges with 3 Ca and 3 Zn, and corners with 6 Ca and 6 Zn (Zn–As–Zn 111°).", "Learned potentials relaxed some other structures of this formula and put them higher, and DFT didn't calculate them. The nearest is in space group Pnma, and is estimated to lie about 95 meV per atom higher.", "The relaxed crystal is itself among the listed phases, one from the Materials Project, and the Materials Project or the COD lists a sample in its space group.", "No moments survive from a start with parallel spins.", "The band gap is direct, at Γ.", "At its size, the gap in r²SCAN is typically 20 to 40% too narrow, by our tests, and can be under half the real one."]}, "run_times": {"relaxation_and_ground_state": ["r²SCAN single point, 3 runs (5 atoms): from 4 s (450 k-points) to 7 s (144 k-points, spin-polarised) on 4 vCPUs, summing to 17 s.", "r²SCAN relaxation (5 atoms, 240 k-points, 4 steps): 3 s on 16 vCPUs (AMD EPYC).", "r²SCAN single point with band energies, 2 runs (5 atoms, 243 k-points): 8 s (bands at 173 k-points) and 9 s (bands at 4 k-points) on 4 vCPUs.", "Together these used 3.1 vCPU-minutes."]}}